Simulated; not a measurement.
{"formula": "Ba3Al2N4", "space_group": "Pnna", "property": "lattice thermal conductivity", "of": {"temperature_K": 300}, "method": {"name": "the phonons' Boltzmann equation with three-phonon, four-phonon and isotope scattering, and wave-like tunnelling between branches, on forces from r²SCAN", "program": "The DFT code, phono3py 4.13 and FourPhonon 1.3, with our own scripts for the force constants", "known_error": "In our test of r²SCAN near 300 K on 44 crystals that are bonded in three dimensions, it lay typically 13% above single crystals' measured values and 50% above polycrystals', and one in ten was off by a factor of 2."}, "notes": ["The crystal is taken as perfectly ordered, and any mixing of its elements on one kind of site, as in a solid solution, would usually lower the conductivity, and greatly if their masses differ widely.", "The conductivity is a mean over directions, for the perfect lattice as it is at 0 K, whether or not that survives to this temperature.", "The force constants were fitted to the forces in 40 randomly displaced supercells, with Born charges found by perturbation theory with r²SCAN.", "The strongest bonds set the cubic forces' share, which says little of a loosely held atom.", "The carriers' medians are weighted by the heat that each mode carries, and that of the free path needn't be the product of the other two. These medians follow whichever modes still carry the heat, so more scattering can raise them.", "The carriers' speed along a direction is only its part that way, and the figures that name no direction are of the mean.", "Branches are counted from the lowest at each wavevector.", "The phonons' mesh has 175 wavevectors, and a listed mode's share of the heat is that of all its equivalent wavevectors together. The modes nearest Γ also stand for the longer waves that the mesh misses, so their shares, and those of the lowest frequencies, depend on the mesh.", "Tunnelling between branches is in the conductivity, and is left out of the shares of the heat and of the medians.", "The grains' walls are taken to scatter every phonon. The values by axis within one grain have the bulk crystal's tunnelling.", "An element's sites are numbered in the order in which the structure lists them.", "Wavevectors q are in the reciprocal axes of the conventional cell.", "The remaining notes are on the crystal's structure and ground state.", "The gap in r²SCAN is typically 20 to 30% too narrow, by our tests."], "values": {"conductivity_W_per_m_K": 3.0, "conductivity_by_axis_W_per_m_K": {"a": 1.8, "b": 5.6, "c": 1.7}, "isotopically_pure_conductivity_W_per_m_K": 3.0, "conductivity_in_100_nm_grains_W_per_m_K": 2.6, "conductivity_by_axis_within_one_100_nm_grain_W_per_m_K": {"a": 1.4, "b": 5.2, "c": 1.3}, "frequency_below_which_heat_is_carried_in_100_nm_grains_cm-1": {"50%": 228, "90%": 440}, "percent_of_heat_by_the_lowest_three_branches_in_100_nm_grains": 17, "lattice_thermal_diffusivity_mm2_per_s": 1.6, "isochoric_heat_capacity_MJ_per_m3_K": 1.87, "heat_carriers": {"median_free_path_nm": 6.0, "median_speed_km_per_s": 2.3, "median_lifetime_ps": 1.8, "percent_of_heat_capacity_that_carries_half_the_heat": 4.5}, "heat_carriers_along_the_best_direction": {"median_speed_km_per_s": 2.7, "median_lifetime_ps": 1.3, "percent_of_heat_capacity_that_carries_half_the_heat": 3.5}, "heat_carriers_along_the_worst_direction": {"median_speed_km_per_s": 1.6, "median_lifetime_ps": 8.5, "percent_of_heat_capacity_that_carries_half_the_heat": 0.33}, "frequency_below_which_heat_is_carried_cm-1": {"50%": 132, "90%": 440}, "percent_of_heat_by_frequency_cm-1": {"0 to 50": 33, "50 to 100": 14, "100 to 150": 5, "150 to 200": 3, "200 to 250": 3, "250 to 300": 10, "300 to 350": 11, "350 to 400": 3, "400 to 450": 12, "450 to 500": 3, "over 500": 3}, "percent_of_heat_by_branch": {"1": 10, "2": 10, "3": 4, "4": 1, "5": 7, "6": 2, "7 to 108": 66}, "modes_that_carry_the_most_heat": [{"branch": 3, "at": "q = (0, 0, 1/5)", "equivalent_wavevectors": 2, "frequency_cm-1": 32, "speed_km_per_s": 4.7, "lifetime_ps": 26, "percent_of_heat": 2.9}, {"branch": 5, "at": "q = (1/7, 0, 0)", "equivalent_wavevectors": 2, "frequency_cm-1": 38, "speed_km_per_s": 4.8, "lifetime_ps": 19, "percent_of_heat": 2.8}, {"branch": 6, "at": "q = (1/7, 0, 1/5)", "equivalent_wavevectors": 4, "frequency_cm-1": 50, "speed_km_per_s": 4.1, "lifetime_ps": 9.8, "percent_of_heat": 1.6}, {"branch": 1, "at": "q = (1/7, 1/5, 1/5)", "equivalent_wavevectors": 8, "frequency_cm-1": 28, "speed_km_per_s": 2.2, "lifetime_ps": 18, "percent_of_heat": 1.6}, {"branch": 2, "at": "q = (1/7, 0, 1/5)", "equivalent_wavevectors": 4, "frequency_cm-1": 25, "speed_km_per_s": 2.5, "lifetime_ps": 26, "percent_of_heat": 1.5}, {"branch": 2, "at": "q = (1/7, 0, 0)", "equivalent_wavevectors": 2, "frequency_cm-1": 18, "speed_km_per_s": 2.4, "lifetime_ps": 42, "percent_of_heat": 1.4}, {"branch": 5, "at": "q = (0, 1/5, 1/5)", "equivalent_wavevectors": 4, "frequency_cm-1": 43, "speed_km_per_s": 3.8, "lifetime_ps": 10, "percent_of_heat": 1.4}, {"branch": 2, "at": "q = (0, 1/5, 0)", "equivalent_wavevectors": 2, "frequency_cm-1": 15, "speed_km_per_s": 2.2, "lifetime_ps": 56, "percent_of_heat": 1.4}], "heat_capacity_weighted_anharmonic_linewidth_percent_of_frequency": 2.0, "cubic_forces_at_classical_thermal_displacements_percent_of_harmonic": 15, "four_phonon_percent_of_heat_carrying_phonons_scattering": 6, "tunnelling_percent_of_conductivity": 16}, "structure": {"cell": {"a": 6.208, "b": 10.192, "c": 10.07}, "sites": [["Ba", "4c", 0.25, 0, 0.0925], ["Ba", "8e", 0.1174, 0.156, 0.4144], ["Al", "4c", 0.25, 0, 0.7682], ["Al", "4d", 0.6736, 0.25, 0.25], ["N", "8e", 0.0354, 0.0991, 0.6721], ["N", "8e", 0.1436, 0.6452, 0.633]], "relaxed_in": "r²SCAN", "starting_structure": "a calculated one from the Materials Project"}, "ground_state": {"method": "r²SCAN", "program": "dft", "energy_above_hull_meV_per_atom": 0, "magnetic_order": "none"}, "notes_on_the_results": {"notes": ["The conductivity would be 6% higher without four-phonon scattering, and unchanged in the relaxation-time approximation.", "Our own correction for the longest sound waves, which phono3py's mesh samples poorly, gives 8% of the conductivity.", "Tunnelling isn't calculated again for the mean values without four-phonon scattering, with one isotope of each element and in grains, but is held at 0.48 W/(m K).", "By the fitted force constants, the lowest optical mode at Γ is 28 cm⁻¹, with 77% of its kinetic energy on Ba (48% on Ba1 and 28% on Ba2) and 14% on N (13% on N1); and the lowest mode of the waves that double the cell, at q = (0, 0, 1/2), is 28 cm⁻¹, with 92% of its kinetic energy on Ba (51% on Ba1 and 41% on Ba2). Under 40 cm⁻¹ the fit can be off by tens of cm⁻¹, and can hide a weak instability.", "A separate calculation of its harmonic spectrum, by frozen waves, found no imaginary mode at its own wavevectors."]}, "run_times": {"this_property": ["Drawing of randomly displaced supercells: 2 s on 4 vCPUs (AMD EPYC).", "r²SCAN single point, 40 runs: from 10 s (108 atoms, 2 k-points) to 63 s (180 atoms, 4 k-points) on 16 vCPUs, summing to 16 min.", "r²SCAN single point, 4 runs (108 atoms, 1 k-point): 29 to 31 s each on 4 vCPUs (AMD EPYC), summing to 2.0 min.", "r²SCAN DFPT permittivity and Born charges with their ground state (36 atoms, 24 k-points, further k-points of its own for the field's response): 45 s on 16 vCPUs (AMD EPYC).", "phono3py and FourPhonon, phonon Boltzmann transport with three-phonon scattering and randomly sampled four-phonon processes, after a fit of force constants to given forces (36 atoms, 175 three-phonon q-points): 6.1 min on 16 vCPUs (Intel Xeon).", "Together these used 6.3 vCPU-hours."]}}